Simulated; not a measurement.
{"formula": "Pt2As", "space_group": "C2/m", "property": "optical response and colour of a metal", "method": {"name": "r²SCAN", "program": "dft", "known_error": "In our tests on 21 metals, its reflectance near 633 nm missed the measured one by 4 percentage points in the median, but by 19 to 28 in copper, TiN and AuAl₂, and in an earlier test by 38 in VN."}, "notes": ["The spectrum is that of independent particles, without local fields or spin–orbit coupling. The free electrons' damping isn't calculated, but taken as 0.1 eV. The transitions between bands are smeared by 0.1 eV, and their lifetimes, which would smooth peaks and dips, are left out.", "A reflectance is a flat surface's at normal incidence, and the colour is that of its mirror reflection in daylight. They and ε are means over polarisations. The film is free-standing and has that mean ε, and the sunlight is AM1.5G. The sphere is far smaller than the wavelength, and a value for a range is a mean over photon energy.", "The lowest plasmon is taken as the first energy at which ε₁ rises through zero with an ε₂ under 2, or under 5 if that zero is sharp. The strongest peak of energy loss can lie far higher. Over 8 eV ε₁ often grazes zero, so the plasmon can be many eV wide, and another zero could have counted. Its energy hasn't been tested against measurement."], "values": {"unscreened_plasma_energy_of_free_electrons_eV": 5.41, "least_unscreened_plasma_energy_over_polarisations_eV": 3.64, "polarisation_of_plasmon_and_onset": "in the direction in which the crystal conducts best", "lowest_plasmon_eV": 15.69, "interband_onset_eV": null, "reflectance_percent": {"450 nm": 54, "550 nm": 55, "633 nm": 59, "650 nm": 59}, "permittivity_at_633_nm": {"ε1": -3.3, "ε2": 22}, "interband_ε2": {"0.5 eV": 50, "0.75 eV": 52, "1 eV": 45, "1.25 eV": 35, "1.5 eV": 30, "2 eV": 21, "3 eV": 17, "5 eV": 9.4}, "plasmonic_quality_−ε1/ε2_at_633_nm": 0.15, "colour_CIELAB": {"L*": 80, "a*": 2, "b*": 2, "C*": 3}, "sunlight_absorbed_by_an_opaque_piece_percent": 37, "daylight_through_a_10_nm_film_percent": 21, "width_of_hyperbolic_range_eV": 0.0, "absorption_of_a_small_sphere_in_water_um2_per_um3": {"400 to 700 nm": 13, "700 to 1350 nm": 4.1}, "mean_interband_ε2_from_800_to_2500_nm": 43}, "structure": {"cell": {"a": 9.632, "b": 3.864, "c": 6.851, "beta": 125.87}, "sites": [["Pt", "4i", 0.0926, 0, 0.2645], ["Pt", "4i", 0.2093, 0, 0.7343], ["As", "4i", 0.4122, 0, 0.1721]], "relaxed_in": "r²SCAN", "starting_structure": "a calculated one from the Alexandria database"}, "ground_state": {"method": "r²SCAN", "program": "dft", "energy_above_hull_meV_per_atom": 78, "magnetic_order": "none"}, "notes_on_the_results": {"notes": ["The free electrons' plasma energy is 5.41 eV (6.8 along b, 5.3 along a and 3.6 perpendicular to the ab plane). The plasmon is given for light polarised in the direction in which the crystal conducts best. With the transitions between bands, the lowest plasmon lies at 15.69 eV, where that polarisation's ε₁ rises through zero and ε₂, with the free electrons' part, is 1.7.", "For light polarised in the direction in which the crystal conducts best, the ε₂ of the transitions between bands is already over 1 at 0.3 eV, the lowest energy that is looked at, so no onset is given. A clear window, in which it stays under 1 just above the plasmon, is looked for only where the plasmon lies under 5 eV.", "At 633 nm, by axis, ε is −8.4 + 21i along b, −4.2 + 20i perpendicular to the ab plane and 2.7 + 25i along a. Depending on the polarisation, the reflectance runs from 56 to 63%, a contrast of 7 points.", "The absorption of a small sphere of it in water has no strong, clear peak between 0.5 and 5 eV, but rises to 57 μm² per μm³ by 5 eV. The sphere's plasmon needs ε₁ near −3.5 and a small ε₂.", "From 1.48 eV to 2.72 eV, ε₁ is negative for one polarisation and positive for another, and that is the widest of several such stretches. But to count as hyperbolic it has to be larger in size than ε₂ in both, and no such range is 0.05 eV wide. Within that stretch it comes nearest at 1.92 eV, where ε is −8.7 + 22i along b and 2.9 + 25i at 3° from a.", "The remaining notes are on the crystal's structure and ground state.", "Another structure of this formula, one from Alexandria in space group P6_3/mmc, lies 49 meV per atom below the crystal."]}, "run_times": {"this_property": ["r²SCAN single point with independent-particle optics (6 atoms, 648 k-points, 324-point k-mesh for the optics, 104 bands, k·p interpolation between the k-points): 1.9 min on 4 vCPUs (Intel Xeon)."]}}